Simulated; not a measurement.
{"formula": "Bi3Se4", "space_group": "R-3m", "property": "electric field gradients and quadrupole couplings", "method": {"name": "r²SCAN+rVV10", "program": "dft", "known_error": "In our tests on 74 crystals, 83 quadrupole couplings of various elements lay typically 10% from the measured ones, and within 25% four times in five, though small ones can be far off."}, "notes": ["The gradients are for atoms at rest. Vzz is the tensor's principal value of largest size. A coupling is the size of eQVzz/h, for the isotope's tabulated quadrupole moment Q (Stone, IAEA, INDC(NDS)-0833, 2021, and for Bi arXiv:2503.19488). A site's number counts its element's sites in the structure's order. The gradients are calculated with harder PAW data than usual, which can change the gradients at elements other than Bi by about a tenth.", "Spin–orbit coupling is left out, which can move the gradients at and beside Bi. In our tests it moved some heavy elements' by next to nothing, and Bi's in Bi₂Se₃ by over half."], "caution": "Some of these results are doubtful; see the notes after them.", "values": {"sites": {"Bi1": {"Vzz_1e21_V_per_m2": -19.6, "asymmetry": 0.0, "Vzz_axis": "along c", "isotope": "209Bi", "quadrupole_coupling_size_MHz": 200, "highest_NQR_line_MHz": 33.3}, "Bi2": {"Vzz_1e21_V_per_m2": -24.0, "asymmetry": 0.0, "Vzz_axis": "along c", "isotope": "209Bi", "quadrupole_coupling_size_MHz": 245, "highest_NQR_line_MHz": 40.8}, "Se1": {"Vzz_1e21_V_per_m2": -12.3, "asymmetry": 0.0}, "Se2": {"Vzz_1e21_V_per_m2": -1.27, "asymmetry": 0.0}}}, "structure": {"cell": {"a": 4.324, "c": 37.704}, "sites": [["Bi", "3a", 0, 0, 0], ["Bi", "6c", 0, 0, 0.4281], ["Se", "6c", 0, 0, 0.1313], ["Se", "6c", 0, 0, 0.2905]], "relaxed_in": "r²SCAN+rVV10", "starting_structure": "a calculated one from the Materials Project"}, "ground_state": {"method": "r²SCAN+rVV10", "program": "dft", "energy_above_hull_meV_per_atom": 76, "magnetic_order": "none"}, "notes_on_the_results": {"notes": ["By Löwdin's projections, Bi1's p orbital along the axis of Vzz holds 0.87 electrons, and the two across it 0.80 each on average; Bi2's p orbital along the axis of Vzz holds 0.88 electrons, and the two across it 0.78 each on average. These counts move charge from anions to cations, so they compare only between sites with like neighbours, and to about 0.03 electron. So small an imbalance says little about the gradient.", "At Se1 and Se2, a coarser mesh of k-points may change the gradient by up to a quarter, or by 0.04 × 10²¹ V/m² where it is small."]}, "run_times": {"this_property": ["r²SCAN+rVV10 single point with electric field gradients, 2 runs (7 atoms, 800 eV cutoff): 14 s (1,024 k-points) and 39 s (2,000 k-points) on 16 vCPUs (AMD EPYC).", "r²SCAN+rVV10 single point (7 atoms, 432 k-points): 28 s on 4 vCPUs (Intel Xeon).", "Together these used 16 vCPU-minutes."]}}